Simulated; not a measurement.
{"formula": "Ca2SeS", "space_group": "P4/mmm", "property": "band gap", "method": {"name": "HSE06, without phonons or spin–orbit coupling, but for the values that name the coupling", "program": "dft", "known_error": "In our tests on 150 semiconductors to which it gave 1 to 4 eV, HSE06 missed the measured gap by 0.3 eV on average, and was up to about 1 eV too narrow in ionic ones."}, "notes": ["In our tests on 16 gaps under 4 eV, HSE06 with the coupling was 0.2 eV narrower than measured on average, and it can be 1 eV narrower in an ionic crystal."], "caution": "The crystal's structure or ground state is in some doubt; see the notes after the results.", "values": {"band_gap_eV": 3.18, "gap_type": "direct", "valence_top_at": "Γ", "conduction_bottom_at": "Γ", "least_direct_gap_eV": 3.18, "band_gap_with_spin_orbit_eV": 3.09}, "structure": {"cell": {"a": 4.115, "c": 5.819}, "sites": [["Ca", "1a", 0, 0, 0], ["Ca", "1d", 0.5, 0.5, 0.5], ["Se", "1b", 0, 0, 0.5], ["S", "1c", 0.5, 0.5, 0]], "relaxed_in": "r²SCAN", "starting_structure": "a calculated one from the Alexandria database"}, "ground_state": {"method": "r²SCAN", "program": "dft", "energy_above_hull_meV_per_atom": 16, "band_gap_eV": 2.64, "magnetic_order": "none"}, "notes_on_the_results": {"notes": ["The gap with spin–orbit coupling is HSE06's, less the 0.09 eV that the coupling takes from the gap in r²SCAN on this structure.", "The remaining notes are on the crystal's structure and ground state.", "Another structure of this formula, one from Alexandria in space group R-3m, lies 9 meV per atom below the crystal."]}, "run_times": {"this_property": ["HSE06 single point with band energies (4 atoms, 108 k-points, bands at 1 k-point): 9 s on 16 vCPUs (AMD EPYC).", "r²SCAN+SOC single point with band energies (4 atoms, 96 k-points, with a search for the band edges over many further k-points): 6 s on 16 vCPUs (AMD EPYC).", "Together these used 4.0 vCPU-minutes.", "Of these, the runs added for a study of the band edges with spin–orbit coupling (methods run: r²SCAN+SOC) used 96 vCPU-seconds.", "A calculation may also rest on runs that weren't added for it."]}}